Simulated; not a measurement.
{"what": "Modifying a surface, as before an etch: added I, on bare Ir(111)", "coverage": "9 I atoms in the cell, which is 11.8 per nm², or 3/4 for each (1×1) cell of the unreconstructed face", "series": "The coverage changes, through 1, 3, 4, 6 and 9 in the cell.", "method": "Plane-wave PAW DFT in our DFT code, with a smooth cutoff centred on 570 eV, a shifted 4×4 mesh, a dipole correction, and Gaussian smearing of 0.2 eV, extrapolated to zero. Slabs and gases were relaxed in r²SCAN+rVV10. RPBE and rev-vdW-DF2 are single points on the r²SCAN+rVV10 structures and lattice, and of those only rev-vdW-DF2 has dispersion. The cell keeps the untreated lattice, so a modified layer can be strained. Energies have no zero-point, thermal or spin–orbit terms, and none is a barrier. Each slab's energy had a search for lower electronic states, spin-polarised ones included. Each gas is the lowest of a few shapes, in each functional's own lowest spin, which needn't be the measured ground state.", "starting_surface": "Ir₆₀, over 76.4 Å². The slab was cut from the bulk crystal, with 5 atomic layers. The lowest 2 are held at the bulk's places.", "search": "Basin hopping with short anneals, on the learned potentials PET-MAD-XS and PET-MAD-S (1.6), which have no spin, tried 8,484 structures, with the added atoms on the surface, in its bonds and beneath it. From the lowest, 400 more were tried on another learned potential. The lowest structures on like materials, at a lower coverage (repeated at other sites) and with other added elements were also tried here, first on a learned potential. The surface's own atoms could move, but none was added or lost. A structure didn't count if a molecule had come off, if two like added atoms had bonded, if one lay among the held atoms, or if it stood over 6 Å above the starting top. DFT calculated 20 of them and relaxed 10, with PET-MAD-S choosing the optimiser's steps. DFT ranked them without spin, apart from the few that had a search for lower states, and then tried 17 of the others again with spin. The lowest in this cell needn't be the real surface's form, nor one that it can reach.", "known_errors": "This kind's check against measurements passed for structures, and missed for energies and levels. In r²SCAN+rVV10, 25 bond lengths of adatoms on metals, Si and Ge were off by a mean 1.3% (0.03 Å), and the commonest site was right in all 30 layers, though for I on Ni(100) the lowest structure was a rebuilt one, and not the measured overlayer. It overbound H, O, Cl and I on metals by a mean 12% of the bond to the free atom (0.41 eV in 14 cases, against a mark of 8%), and by 28% in the four with a halogen. On those 14, rev-vdW-DF2 erred by 12% and RPBE by 5%. They take the lowest calculated coverage, which can be below the measured one. In r²SCAN+rVV10, eight changes of a work function, ionisation energy or electron affinity were off by a mean 38% (0.51 eV, against a mark of 25%), and 11 of 12 measured signs were right. The largest error was 87% (2.6 eV), for O on diamond, where the search found a rebuilt layer that the real surface needn't have. Against nine measured enthalpies of reactions among main-group gases, the bare electronic energies were off by a mean 2% (0.16 eV) in r²SCAN+rVV10, 8% in RPBE, 5% in rev-vdW-DF2 and 2% in HSE06. Against four of tungsten's fluorides, which also lack spin–orbit coupling, r²SCAN+rVV10 overbound by a mean 7% (0.9 eV). Removal energies haven't been checked against measurements, and aren't etch rates. They can jump by several eV between coverages, with how well the hole heals. Of about 1,600 whose remaining atoms another calculation also reached, a fifth were over 10% lower with the rest in its lowest known form. RPBE's removal energies can be far below the others'. In one test each on Si, TiN and HfO₂, relaxing the slabs in RPBE at its own volume raised them by 1, 5 and 19% (up to 0.65 eV), which closed under a fifth of that difference. A second search, twice as hard and from another seed, ended over 0.05 eV a cell above or below the first in 3 of 78 plain overlayers, and in 33 of 76 rebuilt layers. Those 33 differed by a median 3% of the mean reaction energy (0.04 eV), and four by over 10%. On the same structures and one k-point, VASP differed from our DFT code by a mean 0.7% in both 173 reaction energies (0.01 eV) and 100 removal energies (0.03 eV). Lower structures can still have been missed. A rebuilt layer's shift of levels depends on the structure that its search ended in, which all the methods share. In 76 such layers a second search moved it by a mean 22% (0.24 eV) in r²SCAN+rVV10, and by up to 2 eV, with a change of sign. It moved 78 plain overlayers' shifts by a mean 4%, and seven of those by 0.05 to 0.5 eV.", "lowest_structure_in_r²SCAN+rVV10": "Back bonds broken in the cell: 9. Added atoms that lie beneath a neighbour: 3. Atoms other than H, N, O, S and halogens that lie over 1.2 Å from the starting places that they best match: 1 Ir (up to 5.3 Å; 1 lifted by over 1.5 Å, and at most 4.0). Of the added I, two lie only 3.24 Å apart, against 2.67 in I₂(g). That is beyond our limit for a bond, and they may be partly bonded or only crowded.", "reaction_energies_eV (negative is downhill)": [{"reaction": "1/2 I₂(g) → I(surface)", "mean_from_the_starting_surface": {"r²SCAN+rVV10": -1.08, "RPBE": -0.34, "rev-vdW-DF2": -0.92}, "methods_on_its_sign": "they agree", "mean_from_6_to_9_in_the_cell": {"r²SCAN+rVV10": -0.23, "RPBE": 0.12, "rev-vdW-DF2": -0.16}}, {"reaction": "I(g) → I(surface)", "mean_from_the_starting_surface": {"r²SCAN+rVV10": -2.12, "RPBE": -1.34, "rev-vdW-DF2": -2.03}, "methods_on_its_sign": "they agree"}, {"reaction": "HI(g) → I(surface) + 1/2 H₂(g)", "mean_from_the_starting_surface": {"r²SCAN+rVV10": -1.03, "RPBE": -0.31, "rev-vdW-DF2": -0.91}, "methods_on_its_sign": "they agree"}], "taking_off_an_atom": {"about": "The energy to take one atom of the surface into the gas, alone or with ligands from within 5 Å. PET-MAD-S ranked up to 12 unlike atoms that have enough within that reach, mostly with only their own and the nearest others, and DFT relaxed what the easiest of those left behind. That had no further search, so each value is an upper bound on its reaction's energy in this cell. A lone atom was taken from a modified site. Bonds and moves are net changes, since a like atom can drop into the hole. Only these products were tried.", "from_this_surface": [{"leaves_as": "IrI₃(g)", "its_unpaired_electrons_in_r²SCAN+rVV10": 2, "energy_eV": {"r²SCAN+rVV10": 3.24, "RPBE": 1.49, "rev-vdW-DF2": 3.07}, "methods_on_the_sign": "they agree", "bonds_cut": {"Ir–I": 3}, "its_ligands": "It had 3 of its 3 ligands already.", "atoms_tried": 11, "largest_move_of_the_rest_Å": 0.71}], "from_the_starting_surface": [{"leaves_as": "Ir(g)", "its_unpaired_electrons_in_r²SCAN+rVV10": 3, "energy_eV": {"r²SCAN+rVV10": 9.39, "RPBE": 8.04, "rev-vdW-DF2": 9.35}, "methods_on_the_sign": "they agree", "bonds_cut": {"Ir–Ir": 9}, "atoms_tried": 1, "largest_move_of_the_rest_Å": 0.05}]}, "the_modified_layer": {"about": "All in r²SCAN+rVV10, as means over each group. For the surface's own atoms, two numbers are the values before and after the modification. Bonds are judged by distance. A back bond joins two of the starting surface's atoms, other than H and terminal groups, and counts as broken once it's 25% longer or another atom has gone into it. ICOHP (more negative for a stronger covalent bond, and not a bond energy) and the bond order ICOBI come from our DFT code's own, still provisional projection, and compare only between bonds of the same elements. Bader's charges are left out where their basins are in doubt. Löwdin's depend on the projection, and show only trends.", "added_atoms": [{"atoms": "3 I, bonded to 1 Ir", "height_over_those_Å": 1.44, "Bader_charge_e": -0.23, "Löwdin_charge_e": -0.23, "I–Ir": {"length_Å": 2.683, "ICOHP_eV": -2.42, "ICOBI": 0.54}}, {"atoms": "2 I, bonded to 2 Ir", "height_over_those_Å": 2.27, "Bader_charge_e": 0.03, "Löwdin_charge_e": 0.11, "I–Ir": {"length_Å": 2.652, "range_Å": [2.61, 2.73], "ICOHP_eV": -2.24, "ICOBI": 0.4}}, {"atoms": "2 I, bonded to 2 Ir, with at least one of those over 0.6 Å above it", "height_over_those_Å": 0.72, "Bader_charge_e": 0.02, "Löwdin_charge_e": 0.09, "I–Ir": {"length_Å": 2.658, "range_Å": [2.59, 2.75], "ICOHP_eV": -2.33, "ICOBI": 0.43}}, {"atoms": "1 I, bonded to 3 Ir, with at least one of those over 0.6 Å above it", "height_over_those_Å": 0.83, "Bader_charge_e": 0.22, "Löwdin_charge_e": 0.37, "I–Ir": {"length_Å": 2.619, "range_Å": [2.54, 2.75], "ICOHP_eV": -2.32, "ICOBI": 0.38}}, {"atoms": "1 I, bonded to 3 Ir", "height_over_those_Å": 2.21, "Bader_charge_e": 0.13, "Löwdin_charge_e": 0.22, "I–Ir": {"length_Å": 2.728, "range_Å": [2.64, 2.83], "ICOHP_eV": -1.73, "ICOBI": 0.3}}], "lowest_and_highest_added_atom_over_the_starting_top_Å": [2.16, 5.98], "mean_distance_to_the_nearest_like_added_atom_Å": {"I": 3.43}, "the_surface's_atoms": [{"atoms": "9 Ir, bonded to 1 I of the added atoms", "rise_Å": -0.01, "Bader_charge_e": [-0.07, -0.02], "change_of_Löwdin_charge_e": 0.02, "back_bonds_an_atom": {"before": 9.0, "kept": 8.4, "broken": 0.6}, "kept_back_bonds": {"to": "Ir", "length_Å": [2.698, 2.695], "ICOHP_eV": [-1.53, -1.52], "ICOBI": [0.276, 0.264]}}, {"atoms": "1 Ir, bonded to 2 I of the added atoms", "rise_Å": 0.07, "Bader_charge_e": [-0.07, -0.04], "change_of_Löwdin_charge_e": 0.0, "back_bonds_an_atom": {"before": 9.0, "kept": 8.0, "broken": 1.0}, "kept_back_bonds": {"to": "Ir", "length_Å": [2.697, 2.726], "ICOHP_eV": [-1.53, -1.44], "ICOBI": [0.276, 0.253]}}, {"atoms": "1 lifted Ir, bonded to 6 I of the added atoms", "rise_Å": 3.97, "Bader_charge_e": [-0.07, 0.14], "change_of_Löwdin_charge_e": 0.15, "back_bonds_an_atom": {"before": 9.0, "kept": 0.0, "broken": 9.0}}], "broken_back_bonds_in_the_cell": 9}, "levels_eV": {"work_function_before_and_after": {"r²SCAN+rVV10": [5.65, 6.33], "RPBE": [5.36, 5.97], "rev-vdW-DF2": [5.77, 6.18]}, "its_change": {"r²SCAN+rVV10": 0.68, "RPBE": 0.61, "rev-vdW-DF2": 0.41}}, "other_structures": {"others_that_r²SCAN+rVV10_relaxed_to_within_0.01_to_0.2_eV_a_cell": 1, "some_with_other_sites_or_bonds (which needn't be the next lowest)": [{"r²SCAN+rVV10_energy_above_this_one_eV_a_cell": 0.38, "added_atoms": "4 I bonded to 2 Ir; 3 I bonded to 2 Ir, with at least one of those over 0.6 Å above it; 2 I bonded to 1 Ir. Broken bonds of the surface's own: 9."}]}, "structure": {"about": "Relaxed in r²SCAN+rVV10, in Cartesian Å, and without its 36 deepest atoms.", "cell": [[9.391, 0.0, 0.0], [-4.695, 8.133, 0.0], [0.0, 0.0, 28.0]], "added": ["I 5.49 0.82 16.78", "I -2.88 8.11 16.13", "I -0.14 5.39 15.73", "I 3.85 2.03 13.58", "I 1.74 7.87 13.53", "I 7.21 3.51 13.05", "I 0.55 1.53 13.01", "I 4.09 5.42 13.00", "I -2.00 6.75 12.96"], "others": ["Ir -0.58 7.88 14.77", "Ir 3.93 1.42 10.90", "Ir 1.55 8.11 10.88", "Ir 1.59 0.01 10.87", "Ir 1.55 2.74 10.79", "Ir -0.79 4.07 10.77", "Ir 1.54 5.42 10.75", "Ir 6.28 2.71 10.75", "Ir 3.90 6.77 10.75", "Ir 8.61 1.33 10.75", "Ir 3.90 4.08 10.74", "Ir -0.76 6.75 10.74", "Ir -3.88 6.76 8.67", "Ir 5.46 1.35 8.66", "Ir 3.12 0.01 8.66", "Ir 3.13 2.71 8.64", "Ir 5.49 4.08 8.64", "Ir 0.77 4.08 8.63", "Ir 7.82 0.00 8.63", "Ir -1.60 5.41 8.62", "Ir 0.79 6.78 8.62", "Ir 7.82 2.71 8.61", "Ir 0.79 1.33 8.61", "Ir 3.14 5.43 8.60"]}, "run_times": ["r²SCAN+rVV10 relaxation of the starting surface in our DFT code, with other functionals' single points (60 atoms): 1,848 s on 16 vCPUs (AMD EPYC).", "r²SCAN+rVV10 relaxations of a gas in our DFT code, with other functionals' single points, 6 runs (1 to 4 atoms): 29 to 2,620 s each on 8 vCPUs (AMD EPYC).", "relaxations with the treatment undone, on the learned potential PET-MAD-S (1.6): 31 s on 32 vCPUs (Intel Xeon).", "r²SCAN+rVV10 relaxations of the surfaces that products leave behind, in our DFT code, with other functionals' single points, 2 runs (59 to 65 atoms): 1,747 to 4,054 s each on 32 vCPUs (Intel Xeon).", "basin hopping on the learned potentials PET-MAD-XS and PET-MAD-S (1.6), 2 runs (69 atoms): 961 to 1,305 s each on 16 vCPUs (AMD EPYC, Intel Xeon).", "random changes to structures, with no calculation, 2 runs: 9 s each on 4 vCPUs (AMD EPYC).", "relaxations with a learned potential, and not DFT, 6 runs (69 atoms): 1 to 35 s each on one shared H100.", "r²SCAN+rVV10 relaxations of a coverage's candidates in our DFT code, with other functionals' single points, 2 runs (69 atoms): 6,991 to 14,595 s each on 32 vCPUs (Intel Xeon)."]}